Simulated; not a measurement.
{"subject": "Segregation of Hf to the coincidence interface of Mo(110) with β-Si3N4(0001)", "series": ["Guests at the coincidence interface of Mo(110) with β-Si3N4(0001), in which the guest changes", "Hf at the interfaces of Mo (bcc), in which the other material or the faces that meet changes"], "method": "Plane-wave PAW r²SCAN, at a cutoff of 510 eV, with no spin–orbit coupling, zero-point energy or entropy. The periodic cell has 202 sites and one guest for every 1.05 nm² of the interface, 7.7 Å from its images. Its size is fixed, and its second interface, whose atoms are held, is 13.0 Å away across the Mo. The learned potential PET-MAD proposed forms at the interface from 45 starts. r²SCAN relaxed 6 of those forms, mostly the likeliest to be lowest. The perfect crystal, in a cell of 128 sites, was searched likewise. The starts had the guest both on sites and in holes, and an atom that it replaces goes to the perfect crystal. A guest beside a vacancy wasn't tried, and a large one may lie lower there. Nor was it tried on the sites of the Si3N4 or inside that, where it may lie lower. Relaxations ran to 0.015 eV/Å, looser than the program's default, on 3 k-points with a Gaussian smearing of 0.25 eV. Each energy is a single point on 24 k-points, at a smearing of 0.15 eV, with a search for lower electronic states, extrapolated to no smearing. In those the program solves a few k-points and interpolates to the rest, which isn't its default, and the search's trials take a coarser mesh. The other cells' meshes are about as dense. The other methods are such single points on r²SCAN's lowest structures, scaled to their own volume of Mo: PBEsol (480 eV, lengths × 0.9932) and RPBE (480 eV, lengths × 1.008). Neighbours are an element's atoms up to 1.25 times as far as its nearest. A segregation energy is a form's energy less that of the guest's lowest form in the perfect crystal, so a negative one means that the interface binds it. Whether the guest would dissolve or precipitate isn't tested.", "known_errors": "In our tests on 6 cases at interfaces, twice the area moved the lowest segregation energy by 0.04 eV on average (8% of the mean size, and at most 0.11 eV), and the change in the work of separation by 0.07 eV on average (8% of the mean size, and at most 0.18 eV). Harder searches on other potentials found a form over 0.05 eV lower, in the bulk or at the interface, in none of 20 random cases, and on the faces in 4 of 20. None of those tests had a compound wire or SiO2. ", "lab_check": "Too few measurements could be compared to pass or fail our segregation energies at interfaces. Against the only one, a loosely measured enthalpy at Al's interface with Al₂O₃, r²SCAN bound the guest too weakly, by 57% of the measured size.", "clean_interface": {"method": "r²SCAN", "surface_cells_of_wire_and_partner": [15, 2], "angle_between_their_shortest_lattice_vectors_deg": 19.5, "wire_strain_percent": 0, "partner_principal_strains_percent": [3.6, 1.5], "wire_thickness_A": 13.0, "partner_thickness_A": 12.1, "wire_atoms_in_a_full_layer": 15, "wire_atoms_added_at_the_interface": 0, "wires_outer_layers": [{"atoms": 15, "spacing_from_the_partners_first_layer_A": 1.93}], "pairs_across_the_interface": {"Mo-N": {"shortest_A": 2.11, "within_2.7_A": {"pairs_per_nm2": 15.2, "mean_A": 2.3}}, "Mo-Si": {"shortest_A": 2.39, "within_3.18_A": {"pairs_per_nm2": 18.0, "mean_A": 2.68}}}, "work_of_separation_J_m2": 3.3, "parted_face": "The faces keep the interface's own arrangement or number of atoms, so they aren't both perfect.", "work_of_adhesion_against_a_perfect_face_J_m2": 3.16, "work_of_parting_one_layer_within_the_wire_J_m2": 5.85, "found_by": "learned potentials' searches over translations and the number of the wire's atoms, with the lowest forms relaxed in r²SCAN. The orientation and termination were chosen, and the interface was kept sharp."}, "in_the_perfect_crystal": [{"form": "in place of Mo", "r²SCAN": {"site_without_the_guest": {"neighbours": "14 Mo at a mean 2.91 Å", "Voronoi_volume_A3": 15.6}, "guest_to_neighbours_A": {"Mo": [2.78, 2.78, 2.78, 2.78, 2.78, 2.78, 2.78, 2.78, 3.16, 3.16, 3.16, 3.16, 3.16, 3.16]}, "guest_Voronoi_volume_A3": 16.3, "largest_move_of_the_host_A": 0.05, "guest_Bader_charge_e": 1.18}}], "at_the_interface": [{"form": "in place of Mo, 0.8 Å from the plane", "such_places_per_nm2": 0.95, "r²SCAN": {"site_without_the_guest": {"neighbours": "1 N at a mean 2.12 Å and 10 Mo at a mean 2.93 Å", "Voronoi_volume_A3": 15.9}, "guest_off_that_site_A": 0.32, "guest_to_neighbours_A": {"N": [2.16, 2.65], "Mo": [2.79, 2.84, 2.87, 2.89, 3.02, 3.07, 3.12, 3.16, 3.47, 3.47]}, "guest_Voronoi_volume_A3": 16.5, "largest_move_of_the_host_A": 0.14, "guest_Bader_charge_e": 1.56, "segregation_energy_eV": -1.29}}, {"form": "in place of Mo, 0.9 Å from the plane (the roomiest site)", "such_places_per_nm2": 0.95, "r²SCAN": {"site_without_the_guest": {"neighbours": "9 Mo at a mean 2.86 Å, 1 N at a mean 2.64 Å and 4 Si at a mean 3.57 Å", "Voronoi_volume_A3": 16.9}, "guest_off_that_site_A": 0.35, "guest_to_neighbours_A": {"N": [2.37], "Mo": [2.75, 2.82, 2.82, 2.9, 3.03, 3.05, 3.2, 3.23, 3.32], "Si": [3.02, 3.36, 3.45, 3.63]}, "guest_Voronoi_volume_A3": 17.7, "largest_move_of_the_host_A": 0.15, "guest_Bader_charge_e": 1.43, "segregation_energy_eV": -1.15}}, {"form": "in place of Mo, 0.8 Å from the plane (the tightest site)", "such_places_per_nm2": 0.95, "r²SCAN": {"site_without_the_guest": {"neighbours": "2 N at a mean 2.15 Å, 2 Si at a mean 2.77 Å and 9 Mo at a mean 2.90 Å", "Voronoi_volume_A3": 13.9}, "guest_to_neighbours_A": {"N": [2.17, 2.18], "Si": [2.63, 2.87], "Mo": [2.77, 2.77, 2.84, 2.88, 2.91, 2.97, 2.98, 3.25, 3.3]}, "guest_Voronoi_volume_A3": 14.7, "largest_move_of_the_host_A": 0.11, "guest_Bader_charge_e": 1.61, "segregation_energy_eV": -0.89}}, {"form": "in place of Mo, 0.9 Å from the plane", "such_places_per_nm2": 0.95, "r²SCAN": {"site_without_the_guest": {"neighbours": "1 N at a mean 2.11 Å, 10 Mo at a mean 2.92 Å and 3 Si at a mean 3.18 Å", "Voronoi_volume_A3": 16.0}, "guest_to_neighbours_A": {"N": [2.1], "Mo": [2.79, 2.81, 2.82, 2.87, 2.87, 2.94, 3.13, 3.23, 3.26, 3.3], "Si": [2.8, 3.26, 3.36]}, "guest_Voronoi_volume_A3": 17.1, "largest_move_of_the_host_A": 0.13, "guest_Bader_charge_e": 1.46, "segregation_energy_eV": -0.83}}, {"form": "interstitial, 1.4 Å from the plane, towards the Si3N4", "such_places_per_nm2": 0.95, "r²SCAN": {"nearest_site_of_the_clean_cell_A": 2.48, "guest_to_neighbours_A": {"N": [2.21, 2.26, 2.33, 2.57, 2.62, 2.75], "Si": [2.83, 2.84, 2.91, 2.91, 3.01, 3.03], "Mo": [2.84, 2.91, 3.04, 3.51]}, "guest_Voronoi_volume_A3": 14.4, "largest_move_of_the_host_A": 0.44, "guest_Bader_charge_e": 1.84, "segregation_energy_eV": -0.81}}, {"form": "in place of Mo, 0.9 Å from the plane", "such_places_per_nm2": 0.95, "r²SCAN": {"site_without_the_guest": {"neighbours": "1 N at a mean 2.41 Å, 10 Mo at a mean 2.90 Å and 1 Si at a mean 2.70 Å", "Voronoi_volume_A3": 15.9}, "guest_to_neighbours_A": {"N": [2.32], "Si": [2.76, 3.34], "Mo": [2.78, 2.83, 2.84, 2.88, 2.89, 2.92, 3.12, 3.15, 3.18, 3.33]}, "guest_Voronoi_volume_A3": 16.8, "largest_move_of_the_host_A": 0.14, "guest_Bader_charge_e": 1.4, "segregation_energy_eV": -0.69}}], "lowest_form": {"segregation_energy_eV": {"r²SCAN": -1.29, "PBEsol": -1.26, "RPBE": -1.19}, "agreement": "The methods agree on the sign. In r²SCAN, PBEsol and RPBE the interface binds the guest. They span 0.10 eV, or 8% of the largest."}, "cohesion": {"method": "The cell is parted between its two materials by 13 Å of vacuum, with a dipole correction, and relaxed. The change in the work of separation is the guest's energy on the faces less that in its lowest form at the interface (Rice and Wang's measure), so a positive one strengthens it and a negative one embrittles it. This is ideal brittle parting, with no plasticity, and it matters only as far as the guest gathers there. r²SCAN relaxed 5 of the potential's forms on the faces. The two materials stay joined at the cell's second interface.", "lab_check": "This sort missed its lab check, of the sign of a guest's effect on adhesion. With the guest in the lowest form that counted on either face, r²SCAN (in some cases r²SCAN+rVV10) had the right sign in 12 of 13 cases where it lowers a measured adhesion, and in 6 of 11 where it raises one (3 of 11 before we found values on oxides' faces unsound, and stopped counting them). With the guest kept on the wire's face those were 9 of 13 and 9 of 11. Most of the measurements are loose, and a bare face can be far more reactive than a real one.", "doubts": ["Some of these results are doubtful; see the notes after them."], "with_the_guest_on_the_face_of_the_wire": {"form": "in place of Mo, 0.3 Å beyond the outermost plane of the face of Mo", "r²SCAN": {"site_without_the_guest": {"neighbours": "10 Mo at a mean 2.87 Å"}, "guest_to_neighbours_A": {"Mo": [2.83, 2.83, 2.84, 2.84, 2.89, 2.89, 3.16, 3.16, 3.25, 3.25]}, "largest_move_of_the_host_A": 0.45, "guest_Bader_charge_e": 1.05, "change_in_work_function_eV": -0.03, "segregation_energy_eV": -0.77}, "change_in_work_of_separation_eV_per_guest": {"r²SCAN": 0.51, "PBEsol": 0.37, "RPBE": 0.44}}, "with_the_guest_on_the_face_of_the_other_material": {"form": "added, in the outermost plane of the face of Si3N4", "r²SCAN": {"guest_to_neighbours_A": {"N": [2.06, 2.09, 2.22], "Si": [2.62, 2.85, 2.85]}, "largest_move_of_the_host_A": 0.61, "guest_Bader_charge_e": 2.14, "change_in_work_function_eV": -0.72}}, "notes_on_the_results": {"doubts": ["So its faces are metastable, and the value of a guest that disturbs them is unsure by up to about 0.9 eV.", "The bare Si3N4 is rough and soft. "]}}, "structure": {"about": "The lowest form at the interface, relaxed in r²SCAN, in Å, from the guest outwards. The interface is normal to z.", "cell": [[0.0, 7.718, 0.0], [-13.643, 0.0, 0.0], [-1.589, -1.195, 25.086]], "atoms": "Hf 0.00 0.00 0.00; N 1.61 0.87 1.15; N -0.68 0.19 2.55; Mo -2.75 0.06 -0.46; N -0.75 -2.34 1.39; Mo 1.02 -2.62 -0.41; Mo -0.93 2.62 -0.71; Mo 2.84 -0.03 -0.52; Si 1.11 0.44 2.77; Mo 1.78 2.42 -0.34; Mo -0.88 -1.33 -2.62; Mo 0.96 1.24 -2.69; Mo -1.86 -2.52 -0.43; Si 2.52 -1.48 1.39; Si -1.36 -1.46 2.77; Mo -1.75 1.20 -2.74; Mo 1.85 -1.29 -2.64; N -2.93 1.49 1.37; Si -1.83 1.57 2.74; N 1.86 -1.12 2.94; Si -0.22 3.67 1.41; N -0.75 2.95 2.90; N 1.52 3.78 1.31; Mo -3.57 2.58 -0.60; N -3.11 -1.29 2.91; Si -4.13 -1.23 1.50; Mo 0.07 3.85 -2.68; N 1.56 1.25 4.24; Mo -3.59 -1.33 -2.75; Mo 3.91 -2.59 -0.56; Mo 3.66 1.31 -2.71; N -0.88 -2.26 4.26; Mo 0.08 -0.02 -4.93; N 3.85 -2.57 1.72; Si 3.22 3.50 1.53; Si -4.67 1.75 1.50; Mo 4.61 2.52 -0.49; Mo -4.50 -2.72 -0.52; N -2.74 1.58 4.26; Si 2.33 -2.07 4.32; Mo -5.34 0.01 -0.67; N 3.74 2.62 2.92; Mo -4.49 1.28 -2.77; Mo 2.79 3.85 -2.68; Mo -2.70 3.85 -2.79; Mo 5.47 0.02 -0.61; Mo 4.61 -1.31 -2.75; N -5.30 0.11 1.59; Mo -2.66 -0.02 -4.93; Mo -0.84 2.56 -4.95; Mo 0.98 -2.58 -4.91; Mo 2.79 -0.02 -4.94; Si 2.66 2.63 4.27; N -0.68 0.18 5.65; Si -0.16 -3.88 4.28; Si 1.07 0.37 5.69; N 1.61 -3.68 4.22; Mo -1.73 -2.58 -4.93; Mo 1.87 2.56 -4.93; N -5.24 -2.58 1.46; Si -1.40 -1.44 5.71; Si -4.15 -1.27 4.33; Si -1.73 1.60 5.69; N 1.83 -1.22 5.75; N 5.95 1.57 1.28; Si 5.08 -2.35 2.94; N -5.04 2.63 2.94; N 4.09 -2.27 4.38; Si -4.50 1.76 4.34; N -0.68 3.01 5.73; Si 5.48 2.38 2.79; Mo -3.56 2.56 -4.96; Mo 3.69 -2.60 -4.92; N -3.16 -1.28 5.77; N -5.21 0.14 4.32; Si 6.61 -0.14 1.50; N 6.06 -0.91 2.95; Mo -6.35 2.48 -0.49; Mo 6.51 -2.52 -0.51; Mo -6.31 -1.34 -2.74; Mo 6.41 1.28 -2.76; Mo -5.40 3.82 -2.75; Mo -4.50 -2.59 -4.97; Mo 4.60 2.55 -4.95; Mo 5.54 3.81 -2.70; N 3.65 2.57 5.72; N -5.23 -2.66 4.30; Si -5.73 -3.49 2.83; Mo -0.84 -1.31 -7.15; Mo 0.98 1.27 -7.16; Mo -5.40 -0.02 -4.97; Mo 5.50 -0.03 -4.96; N 1.59 1.19 7.14; N 5.94 1.55 4.27; Mo -1.74 1.28 -7.18; Mo 1.89 -1.30 -7.16; N -0.91 -2.29 7.15; N 6.16 -3.71 2.77; N -2.72 1.62 7.15; Si 2.32 -2.08 7.21; Si 5.09 -2.26 5.79; N -4.98 2.63 5.77; Si 2.65 2.60 7.15; Mo -3.57 -1.31 -7.16; Mo 0.08 3.84 -7.16; Si -0.16 -3.89 7.18; Mo 3.69 1.27 -7.18; Si -6.98 -0.04 4.35; N 1.61 -3.69 7.17; Si 5.42 2.42 5.69; Si -4.16 -1.24 7.22; Mo -6.31 2.54 -4.98; N 6.16 -0.86 5.80; Mo 6.42 -2.61 -4.96; Mo -2.65 3.83 -7.17; Mo -4.49 1.26 -7.19; N 4.09 -2.22 7.22; Mo 2.79 3.85 -7.17; N -0.69 0.16 8.60; Mo 4.61 -1.31 -7.19; Si 1.08 0.35 8.58; Si -4.48 1.79 7.22; Si -1.40 -1.46 8.60; Si -5.74 -3.50 5.74; Si -1.73 1.59 8.59; N -5.20 0.18 7.25; N 1.80 -1.25 8.66; N -0.65 2.97 8.62; N 6.14 -3.68 5.73; N -5.22 -2.65 7.18; N -3.16 -1.25 8.66; Mo 0.06 -0.01 -9.39; N 5.92 1.60 7.14; Mo -6.31 -1.31 -7.18; N 3.65 2.61 8.57; Mo -2.63 0.05 -9.35; Mo 6.43 1.25 -7.18; Mo -5.39 3.82 -7.19; Mo 0.98 -2.55 -9.39; Mo -0.84 2.59 -9.40; Mo 2.79 -0.02 -9.40; Mo 5.51 3.82 -7.18; Mo -1.73 -2.60 -9.35; Mo 1.89 2.60 -9.41; Si -6.96 0.00 7.22; N 1.65 1.18 9.99; Si 5.09 -2.21 8.64; N -0.89 -2.36 9.99; N -4.98 2.64 8.65; Si 5.42 2.48 8.55; Mo -3.54 2.56 -9.47; Mo 3.69 -2.59 -9.47; N -2.76 1.61 10.02; Si 2.29 -2.09 10.15; Mo -4.45 -2.64 -9.33; N 6.16 -0.81 8.67; Si 2.68 2.61 10.04; Mo 4.60 2.55 -9.38; Mo -5.38 -0.01 -9.39; Si -0.14 -3.95 10.11; N 1.61 -3.71 10.14; Si -5.73 -3.47 8.63; Mo 5.52 -0.05 -9.43; Si -4.12 -1.22 10.16; N 4.06 -2.16 10.05; N 6.14 -3.63 8.64; Si -4.53 1.80 10.14; N -0.64 0.12 11.36; Si 1.09 0.41 11.44; N -5.21 0.18 10.26; N -5.18 -2.60 10.03; Mo 0.92 1.33 -11.47; Si -1.30 -1.51 11.44; Si -1.75 1.50 11.42; Mo -0.87 -1.23 -11.58; Mo 6.43 -2.65 -9.39; N 5.99 1.66 9.96; N -0.58 2.82 11.50; N 1.76 -1.32 11.67; Mo 1.90 -1.20 -11.67; Mo -1.81 1.24 -11.70; Mo -3.56 -1.30 -11.34; N -3.03 -1.22 11.55; Mo 3.78 1.22 -11.53; N 3.77 2.68 11.36; Mo 7.35 2.51 -9.50; Si -6.97 0.06 10.12; Mo 0.07 4.06 -11.60; Mo -2.56 3.80 -11.71; Mo 2.72 3.81 -11.68; Mo 4.62 -1.23 -11.65; Mo -4.55 1.03 -11.77; Si 5.03 -2.07 11.47; Si 5.46 2.53 11.35; N -5.12 2.70 11.51; N 6.03 -0.63 11.56; Si -5.66 -3.35 11.52; Mo -5.27 3.85 -11.67; Mo 5.38 3.73 -11.67; Mo 6.47 1.28 -11.65; Mo 7.29 -1.51 -11.40; N -7.46 -3.53 11.52"}, "run_times": ["relaxations with the learned potential PET-MAD, which propose the guest's sites, 3 runs (128 to 202 atoms): 219 to 506 s each on 16 vCPUs (AMD EPYC, Intel Xeon).", "r²SCAN relaxation, 12 runs (128 to 203 atoms): 151 to 1,557 s each on 8 vCPUs (AMD EPYC, AMD EPYC 9755, Intel Xeon).", "r²SCAN single point, with a search for lower electronic states, in the DFT code, 2 runs (128 to 202 atoms): 35 to 65 s each on one H200.", "r²SCAN single point, with a search for lower electronic states, in the DFT code, 6 runs (128 to 203 atoms): 798 to 4,082 s each on 16 vCPUs (AMD EPYC 9755, Intel Xeon).", "PBEsol stresses of the perfect crystal, for its lattice, in the DFT code (1 atoms): 5 s on 16 vCPUs (AMD EPYC).", "PBEsol single point, with a search for lower electronic states, in the DFT code, 5 runs (128 to 203 atoms): 24 to 40 s each on one H100.", "PBEsol single point, with a search for lower electronic states, in the DFT code, 2 runs (128 to 202 atoms): 269 to 440 s each on 16 vCPUs (AMD EPYC).", "RPBE stresses of the perfect crystal, for its lattice, in the DFT code (1 atoms): 4 s on 16 vCPUs (AMD EPYC).", "RPBE single point, with a search for lower electronic states, in the DFT code, 3 runs (128 to 203 atoms): 26 to 43 s each on one H100.", "RPBE single point, with a search for lower electronic states, in the DFT code, 2 runs (128 to 202 atoms): 164 to 795 s each on 16 vCPUs (AMD EPYC, Intel Xeon).", "r²SCAN single point, with a search for lower electronic states, in the DFT code, 3 runs (202 to 203 atoms): 48 to 80 s each on one H100.", "r²SCAN single point, with a search for lower electronic states, in the DFT code (202 atoms): 672 s on 32 vCPUs (AMD EPYC).", "RPBE single point, with a search for lower electronic states, in the DFT code, 2 runs (202 atoms): 27 to 33 s each on one H200.", "r²SCAN relaxation (202 atoms): 18 s on one H200.", "r²SCAN relaxation, 5 runs (202 to 203 atoms): 554 to 1,473 s each on 16 vCPUs (AMD EPYC, Intel Xeon, Intel Xeon 6975P-C).", "r²SCAN relaxation, 4 runs (202 to 203 atoms): 23 to 28 s each on one H100."]}